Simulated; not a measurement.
{"material": "amorphous B₇₆Si₁₉H₅ at 1.987 g/cm³", "family": "covalent amorphous films", "design": {"base": "B", "second": "H", "second_percent": 5, "third": "Si", "third_percent": 19, "fourth": null, "fourth_percent": 0, "packing": 84}, "nominal_atomic_percent": {"B": 76.0, "H": 5.0, "Si": 19.0}, "method": "One cell of this glass, which learned potentials quenched from the melt and DFT then relaxed. One cell's values scatter about the glass's. Springs hindered gas molecules from forming while it was hot, and where there is Si they also hinder any O from bonding to C or H. The density is an input. So fast a quench leaves far more dangling bonds than a real film has, and the composition may really crystallise or unmix. VASP then calculated the cells in r²SCAN+rVV10 at one k-point, without spin. A cell counts as relaxed if no force is over 0.15 eV/Å. A learned potential proposes how the ions follow a strain or a field, and directions in which it slides are pinned. That can leave one cell's modulus a fifth too high. The moduli are Voigt's averages, an upper bound. Neighbours are counted within 0.4 Å of the sum of their covalent radii but not across four-membered rings, and their means are over the atoms other than hydrogen. The mean bond length averages each kind of bond's median, and leaves out bonds to hydrogen. The formation energy is from the elements' crystals and molecules, whose runs had their own cutoff and k-meshes, with no correction. The electrons' responses are plain r²SCAN's. The spectrum is of independent electrons on a finer mesh, with the empty bands raised by HSE06's shift. The index is at 633 nm, from ε∞ in a finite field, with that spectrum's dispersion. A defect's absorption can pull a cell's index below √ε∞.", "check_against_measurements": {"summary": "Against measurements on deposited films, at their measured densities, this method's mean error, and its root-mean-square error in a change, were: Young's modulus 15% high and 31% (9 cases, and 4 with no value); index 31% high and 76% (10 cases, and 7 with no value); dielectric constant κ 4% low and 23% (13 cases, and 1 with no value). Over amorphous materials of all sorts, they were 1% high and 2% for 50 bond lengths, and 1% high and 13% for 53 coordination numbers. The index did no better than predicting no change. No formation energy or thermal conductivity was compared.", "properties": {"Young's modulus": {"bar": "missed, with an error in a change of 31%, against a bar of 22% and 143% for predicting no change", "least_change_taken_as_resolved": "37%"}, "dielectric constant κ": {"bar": "missed, with an error in a change of 23%, against a bar of 15% and 40% for predicting no change", "least_change_taken_as_resolved": "27%"}, "mean bond length": {"bar": "missed, with an error in a change of 2.7% among films, against a bar of 2% and 22% for predicting no change", "least_change_taken_as_resolved": "4%"}, "mean coordination number": {"bar": "missed, with an error in a change of 13% (15% among films), against a bar of 10% and 69% for predicting no change", "least_change_taken_as_resolved": "17%"}}, "failed": {"refractive index": "an error in a change of 76%, against a bar of 3.5% and 18% for predicting no change"}}, "atoms_in_the_cell": {"B": 79, "H": 5, "Si": 20}, "density_g_per_cm3": 1.987, "youngs_modulus_gpa": 147.96, "mean_coordination": 5.333, "mean_bond_length_angstrom": 1.89, "formation_energy_ev_per_atom": 0.282, "pressure_gpa": -4.203, "bulk_modulus_gpa": 77.279, "shear_modulus_gpa": 62.647, "hse06_gap_between_levels_at_gamma_ev": 0.571, "failures": ["It gave no response to a field. Its ε∞ was very uneven or far too large, as a level in the gap can make it, and is left out."], "structure_from_the_learned_potential": {"cubic_cell_side_angstrom": 10.589, "positions_angstrom": {"B": [[0.268, 4.449, 9.609], [2.798, 5.42, 2.922], [7.582, 3.988, 1.993], [6.339, 0.386, 9.972], [10.073, 8.522, 0.894], [4.017, 7.898, 8.317], [2.18, 5.94, 4.446], [5.647, 4.048, 4.506], [2.567, 5.557, 1.333], [4.79, 6.265, 8.359], [10.019, 3.276, 7.077], [1.65, 4.683, 8.543], [9.732, 9.322, 9.941], [8.257, 6.076, 10.156], [3.97, 5.882, 4.161], [7.249, 1.902, 10.147], [4.641, 0.776, 9.511], [6.07, 5.749, 7.16], [9.606, 1.942, 6.126], [10.253, 4.63, 3.336], [2.118, 4.334, 5.411], [10.551, 3.644, 0.451], [2.329, 3.018, 4.081], [9.865, 9.62, 2.246], [10.246, 0.339, 10.104], [5.155, 2.176, 1.507], [9.375, 4.04, 1.85], [9.582, 6.211, 3.622], [0.982, 4.419, 6.763], [5.038, 3.441, 0.26], [1.377, 4.482, 3.787], [8.276, 5.46, 1.201], [4.635, 2.629, 9.313], [9.813, 0.754, 1.332], [8.749, 3.44, 3.4], [9.876, 5.716, 1.951], [1.529, 1.498, 4.052], [2.278, 3.838, 2.44], [9.425, 5.561, 8.979], [0.629, 6.047, 9.279], [7.872, 6.094, 4.038], [1.419, 6.134, 7.662], [2.297, 1.728, 0.318], [10.197, 2.447, 1.414], [10.499, 1.379, 4.769], [3.045, 6.706, 7.383], [0.695, 3.305, 8.279], [8.43, 6.824, 2.466], [7.055, 5.677, 2.486], [8.601, 9.815, 7.562], [5.014, 0.541, 0.664], [0.131, 6.115, 6.479], [8.699, 0.597, 6.782], [7.219, 7.417, 9.726], [10.43, 6.897, 7.996], [8.662, 4.419, 7.708], [5.621, 4.218, 6.336], [6.658, 2.976, 0.899], [7.936, 1.729, 5.776], [3.248, 5.827, 5.758], [0.277, 10.062, 0.787], [9.133, 6.06, 7.179], [9.616, 4.73, 6.164], [8.976, 2.153, 4.487], [8.517, 8.254, 0.047], [1.47, 2.974, 1.142], [7.225, 4.439, 3.738], [9.667, 3.566, 8.789], [8.96, 4.782, 4.553], [4.36, 5.25, 7.016], [6.608, 6.101, 8.774], [8.548, 8.434, 1.781], [6.61, 1.148, 1.009], [3.977, 1.911, 0.18], [4.155, 4.475, 5.336], [6.033, 1.704, 8.774], [6.991, 4.395, 8.258], [1.711, 0.085, 0.056], [6.291, 3.279, 9.559]], "H": [[5.971, 6.059, 2.161], [4.82, 8.488, 7.63], [0.529, 7.836, 1.09], [4.552, 10.181, 1.234], [4.785, 6.699, 3.904]], "Si": [[7.911, 10.472, 2.05], [1.419, 0.011, 5.275], [0.443, 6.998, 4.701], [4.291, 3.096, 3.242], [3.235, 9.822, 9.159], [6.559, 2.522, 6.988], [10.336, 9.297, 4.276], [3.586, 4.245, 8.662], [9.213, 2.043, 10.021], [8.127, 0.251, 4.324], [0.786, 6.195, 0.677], [7.557, 6.693, 5.988], [5.195, 7.282, 10.068], [7.534, 9.438, 9.221], [8.337, 8.988, 5.781], [10.316, 8.879, 8.105], [4.155, 5.279, 0.187], [1.582, 10.226, 7.57], [1.224, 1.163, 2.079], [1.156, 1.44, 9.014]]}}, "structure_relaxed_by_dft": {"cubic_cell_side_angstrom": 10.589, "positions_angstrom": {"B": [[0.14, 4.313, 9.54], [2.682, 5.557, 2.925], [7.582, 3.967, 2.038], [6.307, 0.47, 9.99], [10.121, 8.611, 0.784], [3.972, 7.865, 8.366], [2.129, 5.995, 4.484], [5.78, 3.989, 4.596], [2.487, 5.577, 1.322], [4.757, 6.197, 8.503], [10.126, 3.164, 6.957], [1.613, 4.626, 8.543], [9.35, 9.606, 9.477], [7.992, 5.916, 10.058], [3.897, 5.968, 4.161], [7.288, 1.898, 10.285], [4.669, 0.91, 9.503], [6.091, 5.772, 7.299], [9.765, 1.856, 5.973], [10.228, 4.624, 3.264], [2.05, 4.355, 5.374], [10.426, 3.608, 0.43], [2.374, 3.08, 3.948], [9.985, 9.48, 2.271], [10.308, 0.224, 10.163], [5.153, 2.114, 1.635], [9.354, 4.076, 1.792], [9.574, 6.218, 3.611], [0.967, 4.368, 6.729], [5.047, 3.451, 0.454], [1.333, 4.521, 3.797], [8.206, 5.442, 1.185], [4.707, 2.757, 9.42], [9.857, 0.723, 1.355], [8.781, 3.423, 3.346], [9.826, 5.767, 1.925], [1.603, 1.536, 3.896], [2.055, 3.998, 2.339], [9.247, 5.33, 8.878], [0.482, 5.933, 9.271], [7.879, 6.089, 4.051], [1.334, 6.074, 7.659], [2.302, 1.813, 0.294], [10.128, 2.424, 1.356], [10.582, 1.4, 4.554], [2.954, 6.69, 7.455], [0.716, 3.239, 8.219], [8.425, 6.801, 2.403], [7.032, 5.652, 2.514], [8.62, 9.939, 7.797], [4.996, 0.548, 0.659], [0.065, 6.025, 6.449], [8.573, 0.626, 6.802], [7.183, 7.574, 9.802], [10.296, 6.765, 7.964], [8.656, 4.129, 7.497], [5.736, 4.374, 6.297], [6.654, 2.906, 1.061], [8.058, 1.683, 5.692], [3.214, 5.746, 5.756], [0.452, 10.142, 0.993], [9.046, 5.864, 7.112], [9.641, 4.61, 6.072], [9.026, 2.064, 4.348], [8.514, 8.476, 10.538], [1.426, 3.018, 1.061], [7.304, 4.404, 3.767], [9.638, 3.315, 8.637], [8.984, 4.749, 4.494], [4.364, 5.275, 7.047], [6.566, 6.265, 8.927], [8.669, 8.393, 1.697], [6.607, 1.088, 1.096], [3.997, 1.955, 0.239], [4.342, 4.618, 5.285], [6.149, 1.912, 8.848], [7.147, 4.688, 9.154], [1.795, 0.087, 0.016], [6.387, 3.336, 9.865]], "H": [[5.919, 5.988, 2.259], [4.836, 8.353, 7.649], [0.533, 7.93, 0.483], [4.5, 10.149, 1.127], [4.699, 6.79, 3.854]], "Si": [[8.017, 10.419, 2.017], [1.429, 0.166, 5.295], [0.39, 7.028, 4.721], [4.373, 3.02, 3.389], [3.241, 9.883, 9.151], [6.969, 2.855, 7.092], [10.528, 9.297, 4.274], [3.582, 4.299, 8.707], [9.239, 1.993, 10.059], [8.318, 0.108, 4.36], [0.722, 6.201, 0.648], [7.53, 6.68, 6.007], [5.148, 7.31, 10.164], [7.272, 9.476, 9.2], [8.496, 8.891, 6.034], [10.323, 8.76, 7.881], [4.134, 5.291, 0.302], [1.561, 10.235, 7.561], [1.356, 1.079, 1.992], [1.109, 1.403, 9.063]]}}, "run_times": ["melt and quenches on learned NEPs in LAMMPS, and an anneal on PET-MAD-S 1.6, 6 runs (101 to 104 atoms): 5,198 to 5,326 s each on 4 vCPUs (AMD EPYC).", "r²SCAN+rVV10 relaxation in VASP, 6 runs (101 to 104 atoms): 459 to 1,409 s each on 16 vCPUs (AMD EPYC, Intel Xeon).", "r²SCAN response to a field in VASP, 3 runs (104 atoms): 425 to 1,667 s each on 16 vCPUs (AMD EPYC, Intel Xeon).", "a step, with no result, 2 runs: 2,999 to 5,536 s each on 16 vCPUs (AMD EPYC, Intel Xeon).", "r²SCAN+rVV10 force constants in VASP, 3 runs (104 atoms): 327 to 569 s each on 16 vCPUs (Intel Xeon).", "r²SCAN+rVV10 elastic constants in VASP, 6 runs (101 to 104 atoms): 642 to 1,523 s each on 16 vCPUs (AMD EPYC, Intel Xeon).", "HSE06 levels in VASP, 4 runs (101 to 104 atoms): 39 to 74 s each on 16 vCPUs (AMD EPYC, Intel Xeon).", "r²SCAN optical spectrum in VASP, 4 runs (101 to 104 atoms): 217 to 264 s each on 16 vCPUs (AMD EPYC, Intel Xeon).", "r²SCAN response to a field in VASP, with no result: 2,453 s on 16 vCPUs (Intel Xeon)."]}